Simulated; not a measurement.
{"formula": "Na4Pu3MoN8", "space_group": "Cm", "property": "electric field gradients and quadrupole couplings", "method": {"name": "r²SCAN", "program": "dft", "known_error": "In our tests on 74 crystals, none a known magnet or with a U, 83 quadrupole couplings lay typically 10% from the measured ones, but small ones can be far off, and in four salts with nearly degenerate d orbitals Fe's Mössbauer splittings were mostly 1.6 to 3 times too large."}, "notes": ["The gradients are for atoms at rest. Vzz is the tensor's principal value of largest size. A coupling is the size of eQVzz/h, for the isotope's tabulated quadrupole moment Q (Stone, IAEA, INDC(NDS)-0833, 2021). A site's number counts its element's sites in the structure's order.", "Spin–orbit coupling is left out, which can move the gradients at and beside Pu. In our tests it moved some heavy elements' by next to nothing, and Bi's in Bi₂Se₃ by over half.", "The gradients are those of the magnetic state, whose order, uneven filling of the orbitals or slight distortion can give a site a gradient or an asymmetry that the structure's symmetry forbids. Where it makes a site's atoms differ, the largest is given. An NQR line leaves out the hyperfine field of that order, which would split it.", "The remaining notes are on the crystal's structure and ground state.", "A partly filled 5f shell has several states in r²SCAN, and a calculation can end in one that is up to 0.1 eV per atom above the lowest, with another gap and another ranking of the magnetic orders. In our tests, r²SCAN's volumes for metals with moments on plutonium ran from 6% too small to 10% too large. An order of the 5f electrons can distort a crystal far more here than it really does: in our tests it strained a cubic one by 3.5%.", "The ground state's moments on plutonium are the spins alone, without the orbital moments that spin–orbit coupling brings. The real moments on plutonium, and their order, may be quite different, and in many such metals they vanish.", "r²SCAN puts the filled 5f levels of plutonium too high and the empty ones too low, so the real gap may be much wider than r²SCAN's.", "r²SCAN can choose the wrong magnetic order, or give one to a crystal that really has none."], "caution": "Some of these results are doubtful; see the notes after them.", "values": {"sites": {"Na1": {"Vzz_1e21_V_per_m2": -0.83, "asymmetry": 0.14, "Vzz_axis": "at 41° to its shortest bond (to N)", "isotope": "23Na", "quadrupole_coupling_size_MHz": 2.09, "highest_NQR_line_MHz": 1.05}, "Na2": {"Vzz_1e21_V_per_m2": -0.64, "asymmetry": 0.37, "Vzz_axis": "at 26° to its shortest bond (to N)", "isotope": "23Na", "quadrupole_coupling_size_MHz": 1.61, "highest_NQR_line_MHz": 0.823}, "Na3": {"Vzz_1e21_V_per_m2": -0.8, "asymmetry": 0.23, "Vzz_axis": "at 27° to its shortest bond (to N)", "isotope": "23Na", "quadrupole_coupling_size_MHz": 2.02, "highest_NQR_line_MHz": 1.02}, "Pu1": {"Vzz_1e21_V_per_m2": null}, "Pu2": {"Vzz_1e21_V_per_m2": null}, "Mo": {"Vzz_1e21_V_per_m2": 13.8, "asymmetry": 0.07, "isotope": "95Mo", "quadrupole_coupling_size_MHz": 7.35, "highest_NQR_line_MHz": 2.2}, "N1": {"Vzz_1e21_V_per_m2": -1.54, "asymmetry": 0.92, "isotope": "14N", "quadrupole_coupling_size_MHz": 0.76, "highest_NQR_line_MHz": 0.745}, "N2": {"Vzz_1e21_V_per_m2": 0.61, "asymmetry": 0.51, "isotope": "14N", "quadrupole_coupling_size_MHz": 0.301, "highest_NQR_line_MHz": 0.264}, "N3": {"Vzz_1e21_V_per_m2": 1.16, "asymmetry": 0.24, "isotope": "14N", "quadrupole_coupling_size_MHz": 0.576, "highest_NQR_line_MHz": 0.467}, "N4": {"Vzz_1e21_V_per_m2": 2.2, "asymmetry": 0.64, "isotope": "14N", "quadrupole_coupling_size_MHz": 1.09, "highest_NQR_line_MHz": 0.991}, "N5": {"Vzz_1e21_V_per_m2": 1.24, "asymmetry": 0.87, "isotope": "14N", "quadrupole_coupling_size_MHz": 0.611, "highest_NQR_line_MHz": 0.591}, "N6": {"Vzz_1e21_V_per_m2": -1.63, "asymmetry": 0.64, "isotope": "14N", "quadrupole_coupling_size_MHz": 0.808, "highest_NQR_line_MHz": 0.736}}}, "structure": {"cell": {"a": 11.987, "b": 6.614, "c": 6.811, "beta": 123.98}, "sites": [["Na", "2a", 0, 0, 0], ["Na", "2a", 0.4962, 0, 0.0035], ["Na", "4b", 0.2484, 0.2607, 0.0111], ["Pu", "2a", 0.4983, 0, 0.5034], ["Pu", "4b", 0.2494, 0.2522, 0.4984], ["Mo", "2a", 0.026, 0, 0.5281], ["N", "2a", 0.2102, 0, 0.711], ["N", "2a", 0.2648, 0, 0.3051], ["N", "2a", 0.7363, 0, 0.6915], ["N", "2a", 0.739, 0, 0.2886], ["N", "4b", 0.0129, 0.2261, 0.3208], ["N", "4b", 0.4807, 0.2608, 0.6877]], "relaxed_in": "r²SCAN", "starting_structure": "a calculated one from the Alexandria database"}, "ground_state": {"method": "r²SCAN", "program": "dft", "energy_above_hull_meV_per_atom": 55, "magnetic_order": "ferromagnetic", "kind_of_order_is_decided_in_this_method": false}, "notes_on_the_results": {"notes": ["In 10²¹ V/m², Vzz comes out as +69.9 (asymmetry 0.01) at Pu1 and +54.3 (asymmetry 0.31) at Pu2. That isn't given as a value, since the f shell may be partly filled, and this calculation can't be relied on for which of its orbitals are filled.", "Where the asymmetry is near 1, Vzz's sign and axis say little.", "The remaining notes are on the crystal's structure and ground state.", "The crystal's relaxation began in space group R-3m with 16 atoms in the primitive cell, and didn't keep that symmetry.", "The magnetic order is undecided, since an order that lay near or below parallel spins in rougher runs has no final run on this structure."]}, "run_times": {"this_property": ["r²SCAN single point with electric field gradients, 2 runs (32 atoms, spin-polarised): 7.1 min (120 k-points) and 20 min (240 k-points) on 16 vCPUs (Intel Xeon)."]}}